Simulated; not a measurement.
{"film": "amorphous Ge₂As₃Se₅", "guest": "Fe", "charge": "0", "method": "Plane-wave PAW DFT in our DFT code, at Γ, in fixed periodic cells with one added atom of the guest. Many starts were proposed by a learned potential, and r²SCAN found every structure here, with a cutoff of 330 eV, coarse grids and a held total spin. Energies are single points at those structures, with a free spin and the program's search for lower electronic states, in r²SCAN, r²SCAN+rVV10 and PBEsol at 570 eV, and in HSE06 and DD-PBE0 at 510 eV. (The cutoffs are smooth, and the program's warnings quote their upper ends, 10% higher.) Another method may prefer another site, spin or path than r²SCAN's. DD-PBE0 is PBE0 with 1/ε∞ of exact exchange, here 0.14. A full shell with a wide gap was tested for a magnetic state only in r²SCAN. There is no spin–orbit coupling, and no thermal or zero-point term. A cell's highest filled and lowest empty Kohn–Sham levels are given where they lie at the guest, shifted for its images, which can put them outside the gap.", "cells": "The film is modelled by 6 periodic cells, with no surface, which were chosen from 10 for a low energy and a wide gap. First a learned NEP potential quenched them from the melt at a median rate of about 0.5 K/ps under 0.3 GPa, and the learned PET-MAD-S 1.6 annealed those. r²SCAN, in an earlier build of our DFT code, then aged each by keeping whichever of over 100 local disturbances lowered it, and r²SCAN+rVV10 relaxed it to zero stress. This record uses 2 of them.", "check_against_measurements": "This film and charge haven't been checked. In the method's main check, which it missed, singly charged ions' barriers in SiO₂ and As₂Se₃ were about a quarter too low. Six looser comparisons were from 56% too low to 31% too high, and four disputed or doubtful measurements were missed by factors of 2 to 9.", "known_errors": "Cells' barriers scatter by a median 21% of their mean. A missed chain leaves a barrier too high, and a missed site too low. Searched twice as hard from another seed, 11 barriers under 2.8 eV moved by a mean of 7% (37% at worst). Higher ones are usually too high: 11 moved by a mean of 12% (39% at worst), mostly downwards. The RPA, at r²SCAN's structures, differed from 113 full shells' barriers by a mean of 4%, and VASP's r²SCAN from 14 barriers by 1%. In cells four times as large, 9 barriers at charge +1 moved by a mean of 1.4%, and 3 other saddles weren't found again. Real films have rarer and deeper traps, and other defects, than a few small cells do.", "film_alone": {"atoms_in_a_cell": {"As": 30, "Ge": 20, "Se": 50}, "density_g_per_cm3": 4.48, "r²SCAN_permittivity_at_Γ_as_a_median_of_three_cells": {"static": 9.21, "optical": 6.99}, "gap_at_Γ_eV": {"r²SCAN": 1.32, "r²SCAN+rVV10": 1.31, "PBEsol": 1.06, "HSE06": 1.78, "DD-PBE0": 1.85}, "flaws_summed_over_these_cells": {"As with 4 bonds": 1, "Ge with 3 bonds": 2, "Ge with 2 bonds": 2, "Se with 3 bonds": 3, "Se with 1 bonds": 2}}, "definitions": "A cell's barrier is the highest top on the lowest chain of hops found that takes the guest from its lowest site to a site at least 10 Å away, and counts from the lowest site. The search, in r²SCAN, pulled the guest from the low sites in many directions, ran elastic bands between some of them, converged the saddles that mattered, and relaxed to both sides of each. The other methods were run only at the first site and r²SCAN's one or two highest tops, so they can miss their own highest. It's that atom's own barrier, with no field and no other defect. The charge is the whole cell's, and the barrier has no correction for its images. The film's strain energy is that of its atoms as they stand, with the guest taken away, over the untouched film. Its lasting change compares the last site with the first, each emptied and relaxed. Two of the film's atoms count as bonded up to 0.33 Å over their covalent radii's sum, unless both are Si, Ge, B or P and they share two or more N, O or C neighbours. A bond is listed as broken or made only if their distance also changes by over 0.5 Å, and a metal's contacts with metals, Si or Ge aren't listed.", "this_charge's_mean_energy_over_the_stablest_at_mid-gap_eV": {"r²SCAN": 0.0, "HSE06": 0.0}, "mean_barrier_eV": {"r²SCAN": 1.3, "r²SCAN+rVV10": 1.3, "PBEsol": 1.11, "HSE06": 1.52, "DD-PBE0": 1.38}, "methods_spread_percent_of_r²SCAN's": 32, "methods_agree_on_the_cells'_order": true, "rates": {"about": "log₁₀ of the rate a second of such a move, from each method's mean barrier, with an assumed prefactor of 10¹³ a second, no field, and the film and the charge unchanged. An error of 0.2 eV is 1.5 powers of ten at 400 °C.", "100 °C": {"r²SCAN": -4.6, "r²SCAN+rVV10": -4.6, "PBEsol": -2.0, "HSE06": -7.5, "DD-PBE0": -5.6, "r²SCAN's_slowest_and_fastest_cells": [-6.8, -2.3]}, "400 °C": {"r²SCAN": 3.3, "r²SCAN+rVV10": 3.3, "PBEsol": 4.7, "HSE06": 1.6, "DD-PBE0": 2.7, "r²SCAN's_slowest_and_fastest_cells": [2.0, 4.5]}}, "by_cell": {"cell 1": {"search": "4 paths that a learned potential proposed, 157 pulls and 16 bands met 164 sites and 21 converged saddles, in 13,980 force calls, of which the last 4,392 gained little or nothing.", "barrier_eV": {"r²SCAN": 1.14, "r²SCAN+rVV10": 1.13, "PBEsol": 1.07, "HSE06": 1.11, "DD-PBE0": 1.14}, "r²SCAN": {"lowest_site": {"film's_bonds_changed": {"broken": {"As–Se": 1, "As–As": 1, "Ge–Se": 1}, "made": {"As–Se": 1, "Ge–Se": 1}}, "neighbours_Å": "Se 2.38, As 2.47, Se 2.50, As 2.62", "guest's_Bader_charge_e": 0.84, "cell's_moment_μB": 4.0, "guest's_Hirshfeld_moment_μB": 3.35, "highest_filled_level": {"over_the_film's_valence_edge_eV": 0.27, "share_on_the_guest": 0.12}, "film's_strain_energy_eV": 1.32, "atoms_within_3.6_Å_of_the_guest_xyz": "Se -2.19 -0.57 -0.75; As -0.60 0.99 2.18; Se 1.38 -1.76 1.12; As 1.17 1.79 -1.51; As 0.38 -0.96 3.29; Ge -2.80 1.62 -1.24"}, "highest_top": {"distance_from_the_lowest_site_Å": 4.8, "film's_bonds_changed_since_then": {"broken": {"As–Se": 1, "Ge–Se": 2}, "made": {"As–Se": 1, "Ge–Se": 1}}, "neighbours_Å": "Se 2.44, Se 2.52, Se 2.52, Se 2.68", "guest's_Bader_charge_e": 0.96, "cell's_moment_μB": 4.0, "guest's_Hirshfeld_moment_μB": 3.36, "lowest_empty_level": {"over_the_film's_valence_edge_eV": 1.0, "share_on_the_guest": 0.52}, "film's_strain_energy_eV": 1.79, "atoms_within_3.6_Å_of_the_guest_xyz": "Se -2.35 -0.12 0.67; Se 2.39 -0.78 0.12; Se 0.56 2.35 0.73; Se -0.48 -1.54 -2.14; As 1.89 -1.01 -2.30; As 1.57 1.37 -2.55; Se 0.53 -0.07 3.32; Se -1.75 1.94 -2.18"}, "hops": [{"top_eV": 0.95, "neighbours_at_the_top_Å": "Se 2.33, Se 2.40, Se 2.44", "next_site_eV": 0.41, "neighbours_there_Å": "Se 2.42, Se 2.48, Se 2.58, Se 2.66, Se 2.77", "guest_moves_Å": 3.9, "film's_largest_move_Å": 1.1, "lesser_sites_passed": 5}, {"top_eV": 1.14, "neighbours_at_the_top_Å": "Se 2.44, Se 2.52, Se 2.52, Se 2.68", "next_site_eV": 0.65, "neighbours_there_Å": "Se 2.38, Se 2.46, As 2.48, Se 2.52, Se 2.85", "guest_moves_Å": 3.7, "film's_largest_move_Å": 1.0, "lesser_sites_passed": 2}, {"top_eV": 1.03, "neighbours_at_the_top_Å": "Se 2.35, As 2.46, Se 2.46, Se 2.78, Se 3.11", "next_site_eV": 0.19, "neighbours_there_Å": "Se 2.38, As 2.50, As 2.51, Se 2.55, Se 2.57, As 2.89", "guest_moves_Å": 3.5, "film's_largest_move_Å": 0.6, "lesser_sites_passed": 2}, {"top_eV": 0.65, "neighbours_at_the_top_Å": "Se 2.34, Se 2.47, Se 2.48, As 2.59, As 2.82", "next_site_eV": 0.25, "neighbours_there_Å": "Se 2.35, Se 2.39, As 2.40, Se 2.54, Ge 3.01", "guest_moves_Å": 1.4, "film's_largest_move_Å": 0.8}, {"top_eV": 0.73, "neighbours_at_the_top_Å": "Se 2.37, Se 2.37, As 2.52, Se 2.85, As 2.89, As 2.97", "next_site_eV": 0.48, "neighbours_there_Å": "Se 2.36, Se 2.40, As 2.52, Se 2.55, As 2.58", "guest_moves_Å": 1.5, "film's_largest_move_Å": 1.2}], "film's_bonds_changed_at_the_end": {"broken": {"As–Se": 1, "Ge–Se": 1}, "made": {"Ge–Se": 1}}, "lasting_change_in_the_film_eV": -0.09}}, "cell 2": {"search": "162 pulls and 10 bands met 156 sites and 22 converged saddles, in 13,947 force calls, of which the last 4,218 gained little or nothing.", "barrier_eV": {"r²SCAN": 1.46, "r²SCAN+rVV10": 1.46, "PBEsol": 1.14, "HSE06": 1.92, "DD-PBE0": 1.61}, "r²SCAN": {"lowest_site": {"film's_bonds_changed": {"broken": {"As–Se": 4, "As–As": 1, "Ge–Se": 1}, "made": {"As–Se": 2, "As–As": 2, "Ge–Se": 1}}, "neighbours_Å": "Se 2.42, Se 2.43, As 2.54, Se 2.65, As 2.84, As 3.01", "guest's_Bader_charge_e": 0.89, "cell's_moment_μB": 4.0, "guest's_Hirshfeld_moment_μB": 3.32, "lowest_empty_level": {"over_the_film's_valence_edge_eV": 0.97, "share_on_the_guest": 0.39}, "film's_strain_energy_eV": 1.83, "atoms_within_3.6_Å_of_the_guest_xyz": "Se 1.79 -0.11 -1.62; Se -2.26 -0.24 0.87; As 0.93 -1.63 1.71; Se 1.00 2.19 1.12; As -0.85 2.10 -1.71; As 1.58 2.23 -1.28; Se -1.39 -1.11 -2.93"}, "highest_top": {"distance_from_the_lowest_site_Å": 10.1, "film's_bonds_changed_since_then": {"broken": {"As–As": 3, "Ge–Se": 1}, "made": {"As–As": 1, "As–Se": 2, "Ge–Se": 1}}, "neighbours_Å": "As 2.47, As 2.48, Se 2.56, As 2.62, Se 2.74, As 2.77, As 3.06", "guest's_Bader_charge_e": 0.77, "cell's_moment_μB": 4.0, "guest's_Hirshfeld_moment_μB": 3.21, "highest_filled_level": {"over_the_film's_valence_edge_eV": 0.07, "share_on_the_guest": 0.1}, "lowest_empty_level": {"over_the_film's_valence_edge_eV": 0.78, "share_on_the_guest": 0.38}, "film's_strain_energy_eV": 2.04, "atoms_within_3.6_Å_of_the_guest_xyz": "As 1.55 1.39 -1.32; As -1.31 -1.23 -1.72; Se 1.72 -1.80 0.57; As -2.37 1.11 -0.03; Se 0.80 0.79 2.50; As -0.67 2.40 1.22; As 0.25 0.23 -3.04; As 2.83 -0.70 -1.49"}, "hops": [{"top_eV": 1.14, "neighbours_at_the_top_Å": "Se 2.31, Se 2.44, Se 2.46", "next_site_eV": 0.08, "neighbours_there_Å": "Se 2.38, Se 2.51, Se 2.54, Se 2.54", "guest_moves_Å": 3.8, "film's_largest_move_Å": 1.1, "lesser_sites_passed": 2}, {"top_eV": 0.99, "neighbours_at_the_top_Å": "Se 2.39, Se 2.42, As 2.42, As 2.61, As 2.65", "next_site_eV": 0.6, "neighbours_there_Å": "Se 2.40, As 2.43, Se 2.45, As 2.52, Se 2.61, As 2.88, Ge 2.96", "guest_moves_Å": 3.3, "film's_largest_move_Å": 1.6, "lesser_sites_passed": 4}, {"top_eV": 0.97, "top_is": "the highest point of a pull or a band, as no saddle converged", "neighbours_at_the_top_Å": "Se 2.41, As 2.50, As 2.59, Se 2.67, As 2.68, Se 2.87, Se 2.88", "next_site_eV": 0.53, "neighbours_there_Å": "Se 2.41, Se 2.41, As 2.48, As 2.58, Se 2.70", "guest_moves_Å": 1.5, "film's_largest_move_Å": 1.3}, {"top_eV": 1.36, "neighbours_at_the_top_Å": "Se 2.35, As 2.44, As 2.49, As 2.50", "next_site_eV": 1.19, "neighbours_there_Å": "Se 2.35, As 2.44, As 2.49, As 2.50", "guest_moves_Å": 3.3, "film's_largest_move_Å": 1.8, "lesser_sites_passed": 2}, {"top_eV": 1.46, "neighbours_at_the_top_Å": "As 2.47, As 2.48, Se 2.56, As 2.62, Se 2.74, As 2.77, As 3.06", "next_site_eV": 1.26, "neighbours_there_Å": "As 2.40, Se 2.43, As 2.48, As 2.49, Se 2.92", "guest_moves_Å": 1.7, "film's_largest_move_Å": 1.5, "lesser_sites_passed": 2}], "film's_bonds_changed_at_the_end": {"broken": {"As–As": 3, "As–Se": 1, "Ge–Se": 1}, "made": {"As–As": 1, "As–Se": 3, "Ge–Se": 1}}, "lasting_change_in_the_film_eV": -0.27}}}, "doubts": ["Some of these results are doubtful; see the notes after them."], "notes_on_the_results": {"doubts": ["At the highest top in cell 1, the program questions the state or energy in DD-PBE0 (gap_may_close).", "At the lowest site in cell 1, the guest binds to or undoes a flaw of the cell's own (As with 4 bonds, Ge with 2 bonds, Se with 1 bonds), which may hold some of the charge, and may be rarer in a real film.", "At the lowest site in cell 2, the guest binds to or undoes a flaw of the cell's own (Se with 1 bonds, Se with 3 bonds), which may hold some of the charge, and may be rarer in a real film.", "In cell 2 a clearly lower chain also goes 10 Å, but was followed only as far as a shallow site, so the barrier may be too high."]}, "run_times": ["further relaxations at one charge, in r²SCAN at the searches' cutoff, in our DFT code, 2 runs (101 atoms): 429 to 471 s each on one H100.", "a stretch of the search for hops, in r²SCAN at the searches' cutoff, in our DFT code, 4 runs (101 atoms): 1,486 to 2,728 s each on one H100.", "searches for saddles and their ends with a learned potential, and not DFT, 2 runs (101 atoms): 444 to 566 s each on one shared H100.", "saddles from proposed paths, in r²SCAN at the searches' cutoff, in our DFT code (101 atoms): 760 s on one H100.", "bands that could complete a lower chain, in r²SCAN at the searches' cutoff, in our DFT code, 3 runs (101 atoms): 58 to 132 s each on one H100.", "single points in r²SCAN, with the search for lower states, in our DFT code, 8 runs (100 to 101 atoms): 467 to 4,299 s each on 8 vCPUs (AMD EPYC 9755).", "single points in r²SCAN, then r²SCAN+rVV10, then PBEsol, with the search for lower states, in our DFT code, 6 runs (101 atoms): 789 to 2,090 s each on 8 vCPUs (AMD EPYC 9755).", "single points in HSE06, then DD-PBE0, with the search for lower states, in our DFT code, 6 runs (101 atoms): 68 to 94 s each on one H100.", "relaxations of the film with the guest taken out, in r²SCAN at the searches' cutoff, in our DFT code, 2 runs (100 atoms): 620 to 1,640 s each on 4 vCPUs (AMD EPYC 9755)."]}